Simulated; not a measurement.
{"formula": "YMoO3", "space_group": "Pnma", "property": "electronic permittivity and Born charges", "method": {"name": "HSE06 perturbation theory, with the ions held, on the structure from r²SCAN+U (U = 2.7 eV on Mo), in its magnetic order", "program": "dft", "known_error": "In our tests of HSE06 on 15 magnetic insulators, beside four in which it gave no value or didn't finish, the electronic permittivity was typically 6% from the measured one, and no crystal's mean error was much over 10%, except in two compounds of Eu, whose values were 20 and 51% too high, but no tested crystal had a moment on a 4d or 5d metal."}, "notes": ["The indices and the reflectance, at normal incidence, hold well below the gap and above the vibrations, and the polarisability is by Clausius and Mossotti's relation. A single permittivity is a mean over directions, and the single index and the reflectance follow from the mean electronic permittivity. The principal indices are listed lowest first, and the birefringence is their spread.", "Tensors have x along a and y in the plane of a and b, and a Born tensor is that of the atom at its site's listed position, with a row for each direction of the field. An element's sites are numbered in the structure's order.", "The structure's stability wasn't tested in HSE06.", "The remaining notes are on the crystal's structure and ground state.", "The gap in r²SCAN+U may be too narrow, but a U on Mo or W can also open a gap in a crystal that is really a metal.", "r²SCAN+U can choose the wrong magnetic order, or give one to a crystal that really has none."], "caution": "Some of these results are doubtful; see the notes after them.", "values": {"electronic_permittivity": 5.25, "refractive_index": 2.29, "principal_refractive_indices": [2.221, 2.312, 2.339], "birefringence": 0.118, "reflectance_below_the_gap": 0.154, "electronic_polarisability_Å3_per_formula_unit": 8.66, "electronic_permittivity_tensor": [[5.47, 0, 0], [0, 4.93, 0], [0, 0, 5.35]], "born_charges_e": [{"site": "Y", "mean": 4.07, "tensor": [[4.21, 0, 0.26], [0, 3.8, 0], [0.2, 0, 4.21]]}, {"site": "Mo", "mean": 3.21, "tensor": [[3.43, -0.05, -0.01], [-0.21, 3.03, -0.32], [0.3, 0.12, 3.18]]}, {"site": "O1", "mean": -2.42, "tensor": [[-1.76, 0, -0.38], [0, -3.35, 0], [-0.35, 0, -2.16]]}, {"site": "O2", "mean": -2.43, "tensor": [[-2.94, 0.26, 0.78], [0.25, -1.74, 0.11], [0.9, 0.02, -2.61]]}]}, "structure": {"cell": {"a": 5.802, "b": 7.851, "c": 5.432}, "sites": [["Y", "4c", 0.0679, 0.25, 0.4791], ["Mo", "4a", 0, 0, 0], ["O", "4c", 0.4348, 0.25, 0.6371], ["O", "8d", 0.1915, 0.5669, 0.6839]], "relaxed_in": "r²SCAN+U (U = 2.7 eV on Mo)", "starting_structure": "a calculated one from the Alexandria database"}, "ground_state": {"method": "r²SCAN+U", "program": "dft", "energy_above_hull_meV_per_atom": 0, "magnetic_order": "antiferromagnetic"}, "notes_on_the_results": {"notes": ["The field's k-mesh was a little too coarse. So HSE06's response is corrected by half of the change that PBEsol+U shows from that mesh to a converged one, since HSE06's electronic permittivity changed by about that share in our tests. Uncorrected, the mean electronic permittivity is 5.21.", "The remaining notes are on the crystal's structure and ground state.", "Learned potentials relaxed some other structures of this formula and put them higher, and DFT didn't calculate them, so one may still be lower."]}, "run_times": {"this_property": ["HSE06 single point (20 atoms, 12 k-points, spin-polarised): 20 s on 16 vCPUs (Intel Xeon).", "HSE06 DFPT permittivity and Born charges with their ground state (20 atoms, 12 k-points, spin-polarised): 14 min on 16 vCPUs (AMD EPYC).", "PBEsol+U single point, 2 runs (20 atoms, spin-polarised): 9 s (36 k-points) and 29 s (160 k-points) on 4 vCPUs.", "PBEsol+U single point with band energies (20 atoms, 160 k-points, bands at 91 k-points, spin-polarised): 3 s on one H100 GPU.", "PBEsol+U single point with band energies (20 atoms, 160 k-points, bands at 56 k-points, spin-polarised): 1.8 min on 4 vCPUs (AMD EPYC 7R43).", "PBEsol+U DFPT permittivity and Born charges with their ground state (20 atoms, 12 k-points, spin-polarised): 84 s on 4 vCPUs (AMD EPYC).", "PBEsol+U DFPT permittivity and Born charges with their ground state (20 atoms, 72 k-points, 288-point k-mesh for the field's response in a reduced basis, spin-polarised): 4.6 min on 16 vCPUs (Intel Xeon).", "Together these used 5.3 vCPU-hours and 3 s of an H100."]}}